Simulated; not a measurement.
{"formula": "C19H14Cl2N2O", "space_group": "P-1", "property": "Bader charges", "method": {"name": "r²SCAN+rVV10, with Bader's analysis of the density", "program": "our DFT code", "known_error": "In our tests on over 100 crystals, our DFT code's and VASP's mean charges of an element differed by 0.01 e in the median, and by about 0.3 e at most, in perchlorates, where our DFT code's match a calculation with all the electrons."}, "notes": ["Sites are numbered by element in the order of the structure's list, and are given only where an element's atoms differ by 0.05 e or more.", "A Bader charge is not an oxidation state: in a salt it's usually smaller, and in an alloy it also counts how the atoms share the space.", "Our own script averages the atoms' charges, and gives any maximum of the density on a bond between two like atoms of a non-metal or metalloid to those atoms."], "caution": "The crystal's structure or ground state is in some doubt; see the notes after the results.", "structure": {"cell": {"a": 8.81, "b": 9.039, "c": 11.282, "alpha": 64.97, "beta": 72.8, "gamma": 74.31}, "sites": [["C", "2i", 0.011, 0.2888, 0.1787], ["C", "2i", 0.001, 0.7326, 0.1446], ["C", "2i", 0.0596, 0.2654, 0.9635], ["C", "2i", 0.0504, 0.6984, 0.9273], ["C", "2i", 0.1125, 0.219, 0.746], ["C", "2i", 0.1202, 0.3299, 0.6137], ["C", "2i", 0.1743, 0.2473, 0.1773], ["C", "2i", 0.2011, 0.0592, 0.7727], ["C", "2i", 0.1971, 0.8224, 0.2768], ["C", "2i", 0.2119, 0.2801, 0.5098], ["C", "2i", 0.2255, 0.2246, 0.9627], ["C", "2i", 0.2406, 0.6994, 0.2225], ["C", "2i", 0.2802, 0.2156, 0.0686], ["C", "2i", 0.2924, 0.0092, 0.6683], ["C", "2i", 0.2909, 0.8317, 0.3515], ["C", "2i", 0.297, 0.1193, 0.5367], ["C", "2i", 0.3868, 0.5869, 0.2407], ["C", "2i", 0.4318, 0.7172, 0.3733], ["C", "2i", 0.479, 0.5973, 0.3181], ["H", "2i", 0.0528, 0.4544, 0.5931], ["H", "2i", 0.0903, 0.9143, 0.2572], ["H", "2i", 0.1949, 0.9726, 0.8754], ["H", "2i", 0.2183, 0.2382, 0.2605], ["H", "2i", 0.2185, 0.3668, 0.4074], ["H", "2i", 0.2182, 0.66, 1.0129], ["H", "2i", 0.2541, 0.9279, 0.3924], ["H", "2i", 0.3109, 0.1996, 0.8793], ["H", "2i", 0.3585, 0.8839, 0.6906], ["H", "2i", 0.3688, 0.0809, 0.455], ["H", "2i", 0.3816, 0.4733, 0.1195], ["H", "2i", 0.4104, 0.4904, 0.6667], ["H", "2i", 0.5064, 0.7223, 0.4321], ["H", "2i", 0.4454, 0.5817, 0.825], ["O", "2i", 0.2079, 0.6556, 0.9237], ["N", "2i", 0.1562, 0.6892, 0.1395], ["N", "2i", 0.4348, 0.4619, 0.1914], ["Cl", "2i", 0.1208, 0.6788, 0.6837], ["Cl", "2i", 0.4838, 0.157, 0.0715]], "relaxed_in": "r²SCAN+rVV10", "starting_structure": "a measured one from the Crystallography Open Database"}, "values": {"mean_charges_e": {"C": 0.11, "H": 0.16, "O": -1.22, "N": -1.29, "Cl": -0.24}, "charges_of_unlike_sites_e": {"C1": 0.07, "C2": 0.67, "C3": -0.01, "C4": 0.67, "C5": -0.03, "C6": -0.02, "C7": 0.05, "C8": -0.04, "C9": -0.03, "C10": -0.03, "C11": 0.02, "C12": 0.41, "C13": 0.07, "C14": -0.02, "C15": -0.02, "C16": -0.05, "C17": 0.45, "C18": -0.04, "C19": -0.03, "H1": 0.06, "H2": 0.06, "H3": 0.05, "H4": 0.1, "H5": 0.06, "H6": 0.62, "H7": 0.04, "H8": 0.11, "H9": 0.07, "H10": 0.05, "H11": 0.41, "H12": 0.06, "H13": 0.06, "H14": 0.45, "N1": -1.34, "N2": -1.24}, "mean_basin_volumes_Å3": {"C": 10.3, "H": 5.6, "O": 15.5, "N": 15.1, "Cl": 29.4}}, "ground_state": {"method": "r²SCAN+rVV10", "program": "our DFT code", "energy_above_hull_meV_per_atom": 275, "magnetic_order": "none"}, "notes_on_the_results": {"notes": ["The remaining notes are on the crystal's structure and ground state.", "Its volume ends 7% smaller than in the measured structure from which it began. The calculation leaves out thermal and zero-point expansion.", "In our tests on crystals of molecules, so narrow a gap in r²SCAN+rVV10 was typically 25 to 40% narrower than HSE06's, which may itself be too narrow."]}, "run_times": {"this_property": ["Our DFT code, r²SCAN+rVV10 single point with Bader charges (76 atoms, 60 k-points): 52 s on 16 vCPUs (Intel Xeon)."]}}